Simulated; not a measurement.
{"subject": "a clean grain boundary", "material": "Ag (fcc)", "boundary": "Σ3 (55-1)/(117)[1-10] asymmetric tilt boundary", "method": "Plane-wave PAW DFT in our DFT code, at 0 K, without vibrations or spin–orbit coupling. The cell is a periodic bicrystal of 46 atoms, with two equivalent boundaries about 13 Å apart. r²SCAN relaxed its atoms (to 0.01 eV/Å, from a shaken start in place of the program's test for saddles) and its third vector, with the other two held at r²SCAN's bulk lattice. The boundary's energy is the bicrystal's excess over the perfect crystal, on the same k-points in the plane. The work of separation is the energy to part one boundary into two faces in the same repeat, so it has no plastic work and no larger reconstruction. The faces are as the cut leaves them, and may keep part of the boundary. r²SCAN relaxed the faces on a coarser mesh, and their energy is on the bicrystal's. The values in PBEsol and RPBE are single points on r²SCAN's structures, scaled evenly to each method's own bulk volume. The bicrystal's mesh has 126 k-points, a Gaussian smearing of 0.15 eV is extrapolated to none, and the smooth cutoff's middle is 450 eV in r²SCAN, 450 eV in PBEsol and 450 eV in RPBE. The search for lower electronic states was on for these energies.", "search": "Potentials only proposed the structures. 1,764 trials, many with annealing, varied the grains' slide and the boundary's number of atoms, in repeats of up to 2 coincidence cells. Most ran on the learned potential NEP89, and the learned potential PET-MAD ranked the best. The first two searches, which were independent, ended on the same energy. r²SCAN relaxed 2 candidates, and this is the lowest that ended soundly, or the simplest within 0.003 J/m² plus 0.7% of it. The cut is the weakest that the potential found among 27 flat and wavy ones, with the two weakest compared in r²SCAN.", "lab_check": "This sort missed its lab check, of clean boundaries in metals. The median of three of our higher-energy boundaries stood for a polycrystal. The energies were measured hot, and ours are at 0 K. Works of separation are unchecked.", "our_tests": "These are of samples from all our crystals. Of 62 boundaries searched again, about three times as long and from other seeds, 4 fell by 3 to 5% in energy and no other by over 1%. In 30, grains 1.7 times as thick changed the energy by 1.3% on average (at most 6.5%), and the excess volume by 0.03 Å (10% of its mean). Relaxing 13 again, with no symmetry and the program's own tolerances and test for saddles, left 12 within 0.5%, while one grain of the other transformed. On six, VASP's r²SCAN was within 3% of our DFT code's in the work of separation, and in the energy within 4%, or 0.003 J/m² for a twin of 0.02.", "doubts": ["Some of these results are doubtful; see the notes after them."], "geometry": {"disorientation_deg": 60.0, "lower_grain's_directions": {"x": "[1-10]", "y": "[-1 -1 -10]"}, "r²SCAN_lattice_constants_A": [4.105, 4.105, 4.105], "in_series": ["the misorientation of the (111) twin, on other planes through [1-10], at 43.3° (the plane's inclination to (111))"]}, "boundary_energy_J_m2": {"r²SCAN": 0.319, "PBEsol": 0.377, "RPBE": 0.255}, "work_of_separation_J_m2": {"r²SCAN": 1.81, "PBEsol": 1.98, "RPBE": 1.06}, "agreement": "The methods agree on the sign of the boundary's energy, and span 38% of r²SCAN's value. The methods agree on the sign of the work of separation, and span 51% of r²SCAN's value.", "r²SCAN_plain_faces": {"about": "r²SCAN relaxed the perfect crystal's slab, 14 Å thick or more and in its smallest repeat, at the flat cut on this plane that the potential found weakest. Where the grains' planes differ, it's the mean of their two slabs. The work to those faces is the work of that cleaving less the boundary's energy.", "work_of_cleaving_the_perfect_crystal_J_m2": 2.14, "work_of_separation_to_those_faces_J_m2": 1.82}, "r²SCAN_form": {"about": "A bond joins atoms within 3.5 Å. An atom is disturbed if its nearest shells, of twelve or more atoms, lie, as a root mean square, over a tenth of the shortest bond from their places in either grain. A hole's radius is the distance from its middle to the nearest nucleus. Counts are for one boundary.", "excess_volume_A3_per_A2": 0.18, "repeat_in_coincidence_cells": 1, "repeat's_area_A2": 30.1, "the_boundary's_plane_is": "no mirror or glide plane", "disturbed_atoms_per_nm2": 26.6, "net_bonds_missing_per_nm2": 3.3, "bonds_cut_in_separation_per_nm2": 43.2, "shortest_distances_A": {"bicrystal": {"Ag–Ag": 2.78}, "bulk": {"Ag–Ag": 2.9}}, "roomiest_hole's_radius_A": {"bicrystal": 2.18, "bulk": 2.05}}, "r²SCAN_sites": {"about": "The 12 most disturbed of the boundary's unlike sites, and then the bulk's.", "columns": ["element", "height_over_the_boundary_A", "in_each_repeat", "bonds", "shortest_bond_A", "mean_bond_A", "voronoi_volume_A3", "bader_charge_e"], "rows": [["Ag", 0.32, 1, 12, 2.79, 2.89, 16.9, -0.01], ["Ag", -0.68, 1, 11, 2.78, 2.89, 17.8, 0.0], ["Ag", 1.24, 1, 11, 2.78, 2.9, 18.0, 0.0], ["Ag", 2.05, 1, 11, 2.8, 2.86, 17.2, -0.01], ["Ag", -1.32, 1, 13, 2.89, 3.04, 19.1, 0.01], ["Ag", -1.36, 1, 11, 2.79, 2.85, 17.0, -0.02], ["Ag", 0.5, 1, 13, 2.8, 3.03, 18.7, 0.01], ["Ag", -2.89, 1, 12, 2.81, 2.94, 17.7, -0.01], ["Ag", 2.37, 1, 12, 2.83, 2.93, 17.8, 0.01], ["Ag", -3.41, 1, 12, 2.79, 2.95, 18.1, 0.01], ["Ag", -4.62, 1, 12, 2.83, 2.91, 17.3, -0.01], ["Ag", -2.45, 1, 12, 2.8, 2.9, 17.2, 0.0], ["Ag", "bulk", null, 12, 2.9, 2.9, 17.3, 0.0]]}, "r²SCAN_other_forms": [{"repeat_in_coincidence_cells": 1, "boundary_energy_J_m2": 0.325, "excess_volume_A3_per_A2": 0.19}], "r²SCAN_structure": {"about": "The relaxed bicrystal, in Cartesian Å. One boundary lies at z = 13.40, and the other at about -2.", "cell": [[2.903, 0.0, 0.0], [1.451, 10.365, 0.0], [-1.331, 4.087, 26.805]], "atoms": ["Ag 3.60 10.08 0.82", "Ag 2.15 3.89 1.25", "Ag 2.16 7.72 1.77", "Ag 0.71 1.58 2.50", "Ag 0.71 5.60 2.99", "Ag 3.62 9.62 3.58", "Ag 2.17 3.38 4.18", "Ag 2.17 7.41 4.71", "Ag 0.72 1.12 5.32", "Ag 0.73 5.18 5.88", "Ag 3.63 9.24 6.45", "Ag 2.18 2.96 7.06", "Ag 2.19 6.98 7.59", "Ag 2.19 11.11 8.19", "Ag 0.74 4.77 8.78", "Ag 0.74 8.79 9.27", "Ag 2.20 2.65 9.99", "Ag 2.21 6.47 10.52", "Ag 2.21 10.65 10.95", "Ag 0.77 8.34 12.04", "Ag 0.76 4.52 12.08", "Ag 2.21 2.05 12.72", "Ag 2.22 10.03 13.72", "Ag 2.22 6.77 13.90", "Ag 2.23 4.07 14.64", "Ag 0.78 11.68 15.45", "Ag 0.78 8.69 15.77", "Ag 0.78 5.92 16.33", "Ag 0.78 3.14 17.04", "Ag 2.23 10.53 17.60", "Ag 2.23 7.72 18.10", "Ag 2.24 4.95 18.70", "Ag 0.79 12.41 19.29", "Ag 0.79 9.51 19.87", "Ag 0.79 6.73 20.47", "Ag 0.79 3.92 20.97", "Ag 2.24 11.31 21.54", "Ag 2.24 8.53 22.25", "Ag -0.66 5.76 22.80", "Ag 0.79 13.13 23.12", "Ag 0.79 10.39 23.93", "Ag 0.80 7.68 24.67", "Ag 0.80 4.42 24.85", "Ag 0.81 12.41 25.85", "Ag 2.26 9.93 26.49", "Ag -0.65 6.12 26.53"]}, "notes_on_the_results": {"doubts": ["Few or none of the search's random starts led straight to this form, so a lower one may well exist."]}, "run_times": ["search for the boundary's low forms, on the learned potential NEP89 (in LAMMPS) and the learned potential PET-MAD, 2 runs: 322 to 326 s each on 16 vCPUs (AMD EPYC, Intel Xeon).", "r²SCAN relaxation of the bulk, in our DFT code (1 atoms): 17 s on 16 vCPUs (AMD EPYC).", "r²SCAN relaxation of one form of the boundary, with single points of it and of the perfect crystal, in our DFT code, 2 runs (46 atoms): 184 to 467 s each on 16 vCPUs (AMD EPYC, Intel Xeon).", "r²SCAN single points of the bicrystal and the perfect crystal, in our DFT code, 2 runs (23 atoms): 1,228 to 3,771 s each on 16 vCPUs (Intel Xeon).", "search for the weakest cut, on the learned potential PET-MAD (46 atoms): 60 s on 16 vCPUs (AMD EPYC).", "r²SCAN relaxation and single point of the cleaved cell, in our DFT code, 4 runs (25 to 46 atoms): 221 to 823 s each on 16 vCPUs (AMD EPYC, Intel Xeon).", "PBEsol relaxation of the bulk, in our DFT code (1 atoms): 20 s on 16 vCPUs (AMD EPYC).", "PBEsol single points of the bicrystal and the perfect crystal, in our DFT code (23 atoms): 834 s on 16 vCPUs (Intel Xeon).", "PBEsol single point of the cleaved cell, in our DFT code (46 atoms): 802 s on 16 vCPUs (Intel Xeon).", "RPBE relaxation of the bulk, in our DFT code (1 atoms): 13 s on 16 vCPUs (AMD EPYC).", "RPBE single points of the bicrystal and the perfect crystal, in our DFT code (23 atoms): 734 s on 16 vCPUs (Intel Xeon).", "RPBE single point of the cleaved cell, in our DFT code (46 atoms): 323 s on 16 vCPUs (Intel Xeon).", "search for the perfect crystal's weakest flat cut, on the learned potential PET-MAD (25 atoms): 36 s on 8 vCPUs (AMD EPYC)."]}